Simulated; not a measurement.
{"step": "cyclo[CH(SiCl)CHCHCHCH]* → (Cp)* + SiCl*", "abbreviations": {"Cp": "cyclopentadienyl, C5H5"}, "face": "Ti₅Si₃(0001)", "about": "Part of a network of reactions for the thermal atomic layer deposition of Ti5Si3 on itself. The slab was cut from the crystal at rev-vdW-DF2's lattice (a = 7.444, c = 5.105 Å), and is 7.7 Å thick, with its lowest 53% of atoms held and Si and Ti outermost. In rev-vdW-DF2 it had the lowest surface energy of 13 endings of 3 low-index faces that aren't polar, each in its smallest cell, at chemical potentials midway between those of the film's equilibria with its two neighbouring solids. It's a magnet in rev-vdW-DF2, with up to 0.3 μB on an atom, and the learned potentials that proposed its structures take no spin. In rev-vdW-DF2's tests of this slab with Cl, CO and an adatom, a finer k-mesh than the energies' moved an energy of adsorption by up to 0.005 eV (0.2%), and more held layers by 0.08 eV (3.8%), where the percentages are of those energies' mean size. The moments lie in the slab's held underside, and the calculated crystal has none. They vary by a few μB a cell with the method and the k-mesh, at little cost in energy. r²SCAN+rVV10 would make the clean slab a stronger magnet, and 10 meV an atom lower than without spin, but that state isn't used.", "method": "Plane-wave PAW DFT in our DFT code. rev-vdW-DF2 made the structures and vibrations, from starts that learned potentials proposed, and r²SCAN+rVV10, optB88-vdW and RPBE are single points on those structures. optB88-vdW is close kin to rev-vdW-DF2, so their agreement shows little, and RPBE has no dispersion, so it binds large fragments too weakly. A star marks what is adsorbed. Each fragment is alone in its cell on a clean face, where a film that grows is crowded and rough. Energies are electronic, with no zero-point energy unless they say so. The slab is Ti54Si36, with its lowest 48 atoms held, in a cell of 1.44 nm² by 25 Å, with a dipole correction. Its k-mesh is 2×2 shifted for structures and 3×3 shifted for energies, which are extrapolated from a Gaussian smearing of 0.2 eV. Each energy had a search for lower electronic states. rev-vdW-DF2's also tested for a magnet, and the other methods have spin only where it found one. Wavenumbers are with the slab held still, so by the reduced mass the stretch of a bond to one of its atoms is too low, by up to about half where that atom is much the lighter. Reactants and products are each at their lowest found, and apart, from runs that aren't among those timed here. Atoms count as bonded within 1.22 times the sum of their covalent radii plus 0.1 Å, and hollows of different stacking aren't told apart.", "search": "The learned potential PET-MAD began 36 scans and 80 guesses with the bonds half made, and refined the lowest, which it also tried at 24 other places. Another learned potential climbed from 32 copies of the lowest tops. DFT tried 2 of the lowest paths, and a lower one may exist. Moves between sites and conformers are taken to be faster than the step. One calculator jumped between all these structures, which is the likely cause of any warning on its trajectory's energy.", "known_errors": ["Against 15 barriers of small molecules on Ru, Rh, Ir and NiAl, derived from measurements (three are those of functionals that match molecular beams, one of them RPBE), the mean absolute error was 0.41 eV (46% of the mean size) in rev-vdW-DF2, 0.50 (55%) in r²SCAN+rVV10, 0.35 (39%) in optB88-vdW and 0.16 (18%) in RPBE. On average rev-vdW-DF2 put the 7 from the gas 0.56 eV (77%) too low, the 5 splittings on the surface 0.29 eV (31%) too low and the 3 recombinations 0.28 eV (22%) too high. In rev-vdW-DF2, 29 differences between them of over 0.2 eV (0.87 on average) were 58% off, and 86% had the right sign. So rev-vdW-DF2 missed our pass mark (0.2 eV and 25%, with differences under 50% off and 85% right in sign). RPBE met it. Trends between faces are barely tested. No measured case had a halogen, a precursor or a large ligand, or was on Mo or a silicide.", "A random 162 steps were searched again on PET-MAD alone, about three times as hard and from another seed. In rev-vdW-DF2 its top was over 0.1 eV lower (about 14% of a typical barrier) in 24, and that much higher in 11. Only 10 of the lower ones were converged saddles that lead to the products, and those were at most 0.5 eV lower.", "As a test of the program alone, VASP made r²SCAN+rVV10 single points on the same structures for 1099 steps of smaller fragments without spin. Its barriers differed from our DFT code's by a mean 0.004 eV (0.6% of their mean size), and by at most 0.03."], "outcome": "On the lowest proposed path DFT couldn't converge this step's saddle, so the barrier is only an estimate, which may be too high or too low. The top is no stationary point: DFT relaxed it with its reacting coordinates held where PET-MAD's path was highest, and with springs on any other bond within the adsorbate that was about to part. ", "reaction_energy_eV": {"rev-vdW-DF2": -0.98, "r²SCAN+rVV10": -0.88, "optB88-vdW": -1.07, "RPBE": -1.01, "range": "0.19 eV, 19% of their mean size (0.19 eV without RPBE)", "signs": "agree"}, "in_rev-vdW-DF2": {"apart": {"cyclo[CH(SiCl)CHCHCHCH]*": "Cl to 1 Ti; Si to 2 Si and 3 Ti; C to 1 Ti (×2); C to 3 Ti; C to 1 Si and 1 Ti", "(Cp)*": "C to 2 Ti (×2); C to 1 Ti (×3)", "SiCl*": "Si to 1 Si and 3 Ti; Cl to 1 Ti"}, "at_the_top": {"bonds_to_the_slab_Å": {"Cl1–Ti(s)": [2.34], "Si2–Ti(s)": [2.58, 3.08], "Si2–Si(s)": [2.69, 2.75, 2.76], "C7–Ti(s)": [2.29], "C9–Ti(s)": [2.4, 2.48, 2.5], "H10–Ti(s)": [2.13], "C11–Ti(s)": [2.21]}, "own_bonds_Å": {"Cl1–Si2": 2.59, "C3–C5": 1.43, "C5–C7": 1.4, "C7–C9": 1.49, "C3–C11": 1.44, "C9–C11": 1.49}, "bader_charge_e": -1.34, "bader_charges_e": {"Cl1": -0.63, "Si2": 0.16, "C3": -0.13, "C5": -0.02, "C7": -0.23, "C9": -0.42, "C11": -0.25}, "work_function_eV": {"clean": 4.54, "with_it": 4.36}, "d_band_centre_of_the_bonded_atoms_when_clean_eV": 1.0, "moment_of_the_cell_μB": {"clean": 2.07, "with_it": 1.47}, "largest_move_of_a_slab_atom_Å": 0.25, "wavenumbers_cm-1": "156i 81 90 101 109 123 161 198 228 253 267 288 519 549 606 628 723 766 802 864 878 889 1006 1013 1039 1050 1126 1230 1295 1339 1397 2641 3017 3074 3109 3127", "structure_Å": "Cl1 0.00 0.00 2.33; Si2 -0.51 2.34 1.33; C3 -2.59 2.38 2.73; H4 -1.88 2.69 3.50; C5 -3.24 1.11 2.77; H6 -2.82 0.21 3.22; C7 -4.50 1.20 2.18; H8 -5.30 0.46 2.32; C9 -4.69 2.56 1.61; H10 -5.67 3.05 1.87; C11 -3.48 3.30 2.05; H12 -3.51 4.36 2.29; Ti(s) 0.08 -0.39 0.02; Ti(s) -0.45 2.47 -1.24; Si(s) 1.71 1.59 -0.13; Si(s) -2.21 0.96 -0.24; Si(s) -0.84 4.72 0.00; Ti(s) -4.72 0.67 -0.04; Ti(s) -6.25 3.31 -0.16; Ti(s) -3.26 3.35 -0.15"}}, "notes": ["In optB88-vdW the top lies below the reactants or the products, so the barrier is only the rise to the higher of those."], "doubts": ["Some of these results are doubtful; see the notes after them."], "notes_on_the_results": {"doubts": ["cyclo[CH(SiCl)CHCHCHCH]* has no spin in r²SCAN+rVV10, which would make the slab a stronger magnet. Its energy includes rev-vdW-DF2's change with spin less the clean slab's, of -0.04 eV.", "cyclo[CH(SiCl)CHCHCHCH]* had the program's warning on its electronic state: changed order, unconfirmed state.", "(Cp)* has no spin in r²SCAN+rVV10, which would make the slab a stronger magnet. Its energy includes rev-vdW-DF2's change with spin less the clean slab's, of -0.02 eV.", "(Cp)* had the program's warning on its electronic state: unconfirmed state.", "SiCl* has no spin in r²SCAN+rVV10, which would make the slab a stronger magnet. Its energy includes rev-vdW-DF2's change with spin less the clean slab's, of -0.01 eV.", "SiCl* had the program's warning on its electronic state: unconfirmed state.", "The top has no spin in r²SCAN+rVV10, which would make the slab a stronger magnet. Its energy includes rev-vdW-DF2's change with spin less the clean slab's, of -0.03 eV.", "The top had the program's warning on its electronic state: unconfirmed state."]}, "run_times": ["a search for a fragment's poses with the learned potential PET-MAD (102 atoms): 1,129 s on 16 vCPUs (AMD EPYC).", "a search for a step's saddles with the learned potential PET-MAD (102 atoms): 7,296 s on 16 vCPUs (Intel Xeon).", "rev-vdW-DF2 search for a saddle and its ends in our DFT code, with the learned potential PET-MAD choosing the steps, 2 runs (102 atoms): 1,141 to 5,847 s each on 16 vCPUs (Intel Xeon).", "rev-vdW-DF2 relaxation of a slab in our DFT code (90 atoms): 360 s on 16 vCPUs (AMD EPYC).", "rev-vdW-DF2 single point on a slab in our DFT code, with a search for lower electronic states, 4 runs (90 to 102 atoms): 38 to 9,352 s each on 16 vCPUs (AMD EPYC, Intel Xeon).", "r²SCAN+rVV10 single point on a slab in our DFT code, with a search for lower electronic states, 2 runs (90 to 102 atoms): 334 to 424 s each on 16 vCPUs (Intel Xeon).", "optB88-vdW single point on a slab in our DFT code, with a search for lower electronic states (90 atoms): 889 s on 16 vCPUs (AMD EPYC).", "RPBE single point on a slab in our DFT code, with a search for lower electronic states (90 atoms): 1,175 s on 16 vCPUs (AMD EPYC).", "searches for saddles and their ends with a learned potential, and not DFT (102 atoms): 30 s on one shared H100.", "rev-vdW-DF2 single point on a slab in our DFT code, with a search for lower electronic states (102 atoms): 677 s on 32 vCPUs (AMD EPYC).", "optB88-vdW single point on a slab in our DFT code, with a search for lower electronic states (102 atoms): 665 s on 32 vCPUs (Intel Xeon).", "RPBE single point on a slab in our DFT code, with a search for lower electronic states (102 atoms): 637 s on 32 vCPUs (AMD EPYC).", "rev-vdW-DF2 force constants of an adsorbate by finite differences in our DFT code, 2 runs (102 atoms): 1,409 to 1,474 s each on 16 vCPUs (AMD EPYC)."]}